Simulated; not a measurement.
{"layers_of": "NO", "formula": "NO", "series": "Only the coverage changes.", "face": "NbSi₂(10-12)", "about": "Part of a network of reactions for the thermal atomic layer deposition of NbSi2 on itself. The slab was cut from the crystal at rev-vdW-DF2's lattice (a = 4.810, c = 6.607 Å), and is 7.6 Å thick, with its lowest 52% of atoms held and Si outermost. In rev-vdW-DF2 it had the lowest surface energy, by only 1 to 3%, of 24 endings of 6 low-index faces that aren't polar, each in its smallest cell, at chemical potentials midway between those of the film's equilibria with its two neighbouring solids. In rev-vdW-DF2's tests of this slab with Cl, CO and an adatom, a finer k-mesh than the energies' moved an energy of adsorption by up to 0.006 eV (0.5%), a wider cell (where the site was the same) by 0.01 eV (1.0%), and more held layers by 0.03 eV (2.5%), where the percentages are of those energies' mean size.", "method": "Plane-wave PAW DFT in our DFT code. rev-vdW-DF2 made the structures and vibrations, from starts that learned potentials proposed, and r²SCAN+rVV10, optB88-vdW and RPBE are single points on those structures. optB88-vdW is close kin to rev-vdW-DF2, so their agreement shows little. RPBE has no dispersion, so it binds large fragments too weakly, to the slab and to each other. A star marks what is adsorbed. Energies are electronic, with no zero-point energy unless they say so. PET-MAD ran with D3 dispersion. The slab is Nb27Si60, with its lowest 45 atoms held, in a cell of 1.53 nm² by 25 Å, with a dipole correction. Its k-mesh is 2×2 shifted for structures and 3×3 shifted for energies, which are extrapolated from a Gaussian smearing of 0.2 eV. Each energy had a search for lower electronic states. rev-vdW-DF2's also tested for a magnet, and the other methods have spin only where it found one. Each layer is the lowest that was found with every copy whole and touching the slab, and with no atom of the slab over about 1.8 Å from its site. It has to repeat with the cell, so an order that doesn't fit is missed. Copies may not come within bonding distance, of about 1.25 single bonds, except by metal, Si or B atoms, or as bare P. Nothing here tests a layer against breaking up, or against a compound of the film.", "known_errors": ["Against 9 binding energies of H, O and small molecules on Ru, Rh and Ir, derived from measurements, the mean absolute error was 0.33 eV (29% of the mean size) in rev-vdW-DF2, 0.49 (43%) in r²SCAN+rVV10, 0.33 (29%) in optB88-vdW and 0.29 (25%) in RPBE. In rev-vdW-DF2, all of them were too strong. RPBE's error is mostly that of NH₃ and two alkanes, which it binds too weakly or not at all. In rev-vdW-DF2, 7 differences between them of over 0.2 eV (0.61 on average) were 25% off, and 100% had the right sign. So rev-vdW-DF2 missed our pass mark (0.2 eV and 25%, with differences under 50% off and 85% right in sign). Trends between faces are barely tested. No measured case had a halogen, a precursor or a large ligand, or was on Mo or a compound.", "Against the 7 densest layers seen in vacuum on Ru and Rh, the mean absolute error was 0.10 of a layer (17% of the mean size) in rev-vdW-DF2, 0.14 (23%) in r²SCAN+rVV10, 0.10 (17%) in optB88-vdW and 0.08 (14%) in RPBE. Ours end where one more molecule binds by under 30 kT, partly at assumed temperatures, and Cl's and Br's were 56% and 31% too dense in rev-vdW-DF2, though slow sticking may limit the measured ones. Against 2 measured falls of binding with coverage on Ru, the mean absolute error was 0.18 eV (41% of the mean size) in rev-vdW-DF2, 0.15 (34%) in r²SCAN+rVV10, 0.18 (40%) in optB88-vdW and 0.07 (16%) in RPBE. So rev-vdW-DF2 met our pass mark (20% in the layers, and 0.2 eV and 50% in the falls). No measured case was of a large ligand, or on Mo or a compound.", "For 42 random fragments and faces, a search twice as long from another seed differed by 0.010 eV a copy on average over 216 counts (4% of their mean change with coverage), and 0.24 at worst, where no atom of the slab had moved by over 0.8 Å. Where one had, it was 0.037 eV a copy on average over 69 counts (11% of their mean change with coverage), and 0.23 at worst.", "In 54 random cases with no spin in the narrower cells, VASP's r²SCAN+rVV10 gave the changes in a copy's mean energy with coverage within 0.011 eV of this program's on average (2.4% of their mean size), and 0.05 eV at worst."], "search": "At each count the learned potential PET-MAD began 80 to 112 relaxations, of ordered and random arrangements and of changes to the lowest. Another learned potential also ranked the lowest, with short anneals. DFT relaxed up to 7 of each count, and a lower one may exist.", "reaction": "NO(g) → NO*", "how_to_read": "A further copy's energy is the mean for those added since the row before. Structures have z from the clean slab's highest atom. Only the last listed copy vibrates, with everything else still, and it needn't be a typical one.", "clean_face_in_rev-vdW-DF2": {"sides_Å": [[14.34, 0.0], [-4.66, 10.7]], "repeats_of_its_smallest_cell": 3, "work_function_eV": 4.98, "highest_atoms_Å": "Si 5.95 6.00 -2.35; Si 2.73 2.43 -2.35; Si 9.18 9.56 -2.35; Si 8.94 4.89 -1.90; Si 5.71 1.33 -1.90; Si -2.18 8.46 -1.90; Si 10.46 1.90 -1.39; Si 2.58 9.04 -1.39; Si -0.65 5.47 -1.39; Nb 6.76 8.52 -1.57; Nb 3.54 4.95 -1.57; Nb 0.31 1.38 -1.57; Nb 6.58 3.77 -1.20; Nb 3.36 0.20 -1.20; Nb 9.81 7.34 -1.20; Nb 7.97 0.89 -0.74; Nb 0.08 8.02 -0.74; Nb 11.19 4.45 -0.74; Si 12.27 0.23 -0.66; Si 4.38 7.36 -0.66; Si 1.15 3.80 -0.66; Si 7.43 6.20 -0.40; Si 4.20 2.64 -0.40; Si -3.68 9.77 -0.40; Si 4.93 9.74 -0.03; Si 1.70 6.17 -0.03; Si 12.81 2.60 -0.03; Si 8.92 3.30 0.00; Si 1.03 10.43 0.00; Si -2.19 6.86 0.00"}, "layers": [{"copies": 1, "per_nm²": 0.7, "each_further_copy_eV": {"rev-vdW-DF2": -2.81, "r²SCAN+rVV10": -2.76, "optB88-vdW": -2.86, "RPBE": -1.94, "range": "0.92 eV, 35% of their mean size (0.10 eV without RPBE)", "signs": "agree"}, "in_rev-vdW-DF2": {"copies_by_their_bonds": {"N to 2 Nb and 1 Si; O to 1 Nb": 1}, "bonds_to_the_slab_Å": {"N–Nb": "2.11 to 2.22", "N–Si": "1.79", "O–Nb": "2.02"}, "mean_bader_charge_e": -1.68, "work_function_eV": 5.01, "largest_move_of_a_slab_atom_Å": 0.93, "the_last_copy's_wavenumbers_cm-1": "163 279 349 433 576 927", "structure_Å": "N 7.76 7.37 -0.02; O 8.88 7.59 0.79"}}, {"copies": 4, "per_nm²": 2.6, "mean_of_all_copies_eV": {"rev-vdW-DF2": -2.65, "r²SCAN+rVV10": -2.61, "optB88-vdW": -2.69, "RPBE": -1.75}, "in_rev-vdW-DF2": {"copies_by_their_bonds": {"N to 2 Nb and 1 Si; O to 1 Nb": 3, "N to 1 Nb and 2 Si; O to 1 Nb and 1 Si": 1}, "bonds_to_the_slab_Å": {"N–Nb": "2.06 to 2.35", "N–Si": "1.78 to 1.90", "O–Nb": "2.05 to 2.32", "O–Si": "1.82"}, "to_the_nearest_other_copy_Å": "2.78 to 4.71", "mean_bader_charge_e": -1.78, "work_function_eV": 5.04, "largest_move_of_a_slab_atom_Å": 1.12, "the_last_copy_is_bonded": "N to 2 Nb and 1 Si; O to 1 Nb", "the_last_copy's_wavenumbers_cm-1": "152 286 318 362 599 967", "structure_Å": "N 4.46 3.66 0.04; O 5.62 3.39 0.73; N 13.26 1.06 0.16; O 14.61 0.50 0.59; N 7.83 7.47 -0.06; O 8.86 7.82 0.80; N 11.19 6.37 0.36; O 10.64 5.43 1.21"}}, {"copies": 6, "per_nm²": 3.9, "mean_of_all_copies_eV": {"rev-vdW-DF2": -2.56, "r²SCAN+rVV10": -2.56, "optB88-vdW": -2.62, "RPBE": -1.7}, "in_rev-vdW-DF2": {"copies_by_their_bonds": {"N to 1 Nb and 2 Si; O to 1 Si": 2, "N to 2 Nb and 1 Si; O to 1 Nb and 1 Si": 1, "N to 1 Nb and 2 Si; O to 1 Nb": 1, "N to 2 Nb; O to 1 Si": 1, "N to 2 Nb and 1 Si; O to 1 Si": 1}, "bonds_to_the_slab_Å": {"N–Nb": "2.00 to 2.33", "N–Si": "1.75 to 1.94", "O–Nb": "2.02 to 2.28", "O–Si": "1.68 to 1.75"}, "to_the_nearest_other_copy_Å": "2.63 to 3.27", "mean_bader_charge_e": -1.98, "work_function_eV": 5.28, "largest_move_of_a_slab_atom_Å": 1.53, "the_last_copy_is_bonded": "N to 1 Nb and 2 Si; O to 1 Si", "the_last_copy's_wavenumbers_cm-1": "198 287 363 483 627 836", "structure_Å": "N 1.54 0.14 0.02; O 2.64 0.83 0.80; N -1.79 8.00 0.95; O -0.47 8.10 1.46; N 4.70 3.81 -0.16; O 4.08 3.03 0.92; N 1.02 2.90 0.11; O 0.00 2.88 1.20; N 8.06 7.29 -0.15; O 7.60 6.86 1.16; N 6.88 9.93 0.06; O 6.31 9.82 1.43"}}, {"copies": 8, "per_nm²": 5.2, "mean_of_all_copies_eV": {"rev-vdW-DF2": -2.54, "r²SCAN+rVV10": -2.54, "optB88-vdW": -2.6, "RPBE": -1.66}, "in_rev-vdW-DF2": {"copies_by_their_bonds": {"N to 1 Nb and 2 Si; O to 1 Si": 3, "N to 2 Nb and 1 Si; O to 1 Si": 2, "N to 2 Nb and 1 Si; O to 1 Nb and 1 Si": 1, "N to 1 Nb and 2 Si; O to 1 Nb": 1, "N to 2 Nb and 1 Si; O to 1 Nb": 1}, "bonds_to_the_slab_Å": {"N–Nb": "1.97 to 2.32", "N–Si": "1.76 to 2.36", "O–Nb": "2.03 to 2.31", "O–Si": "1.68 to 1.74"}, "to_the_nearest_other_copy_Å": "2.68 to 3.25", "mean_bader_charge_e": -1.97, "work_function_eV": 5.37, "largest_move_of_a_slab_atom_Å": 1.53, "the_last_copy_is_bonded": "N to 2 Nb and 1 Si; O to 1 Nb", "the_last_copy's_wavenumbers_cm-1": "202 283 376 417 562 966", "structure_Å": "N 1.56 0.11 0.02; O 2.66 0.78 0.83; N -1.79 7.99 0.98; O -0.47 8.07 1.47; N 4.70 3.70 -0.24; O 4.09 3.04 0.91; N 1.07 2.85 0.12; O 0.06 2.86 1.22; N 8.11 7.33 -0.11; O 7.65 6.70 1.10; N 6.95 9.97 0.06; O 6.41 9.86 1.49; N 3.89 6.48 0.12; O 4.93 6.25 1.14; N 7.52 2.75 0.50; O 7.24 1.63 1.22"}}, {"copies": 11, "per_nm²": 7.2, "mean_of_all_copies_eV": {"rev-vdW-DF2": -2.42, "r²SCAN+rVV10": -2.43, "optB88-vdW": -2.47, "RPBE": -1.55}, "in_rev-vdW-DF2": {"copies_by_their_bonds": {"N to 1 Nb and 2 Si; O to 1 Si": 3, "N to 2 Nb and 1 Si; O to 1 Nb": 2, "N to 2 Nb and 1 Si; O to 1 Nb and 1 Si": 1, "N to 1 Nb and 2 Si; O to 1 Nb": 1, "N to 1 Nb and 3 Si; O to 1 Si": 1, "N to 2 Si; O to 1 Si": 1, "N to 1 Nb": 1, "N to 2 Nb and 1 Si; O to 1 Si": 1}, "bonds_to_the_slab_Å": {"N–Nb": "1.95 to 2.35", "N–Si": "1.70 to 2.34", "O–Nb": "2.04 to 2.27", "O–Si": "1.70 to 1.77"}, "to_the_nearest_other_copy_Å": "2.56 to 3.16", "mean_bader_charge_e": -1.86, "work_function_eV": 5.67, "largest_move_of_a_slab_atom_Å": 1.54, "the_last_copy_is_bonded": "N to 2 Nb and 1 Si; O to 1 Si", "the_last_copy's_wavenumbers_cm-1": "196 333 369 482 629 824", "structure_Å": "N 7.09 9.98 0.09; O 6.73 9.95 1.53; N 8.03 7.33 -0.18; O 9.03 7.81 0.69; N 5.40 8.05 0.20; O 5.83 6.98 1.15; N 1.65 0.07 -0.02; O 2.70 0.82 0.75; N 3.27 6.35 0.18; O 3.17 6.83 1.67; N -1.63 8.01 0.96; O -0.49 8.56 1.51; N 0.95 2.75 0.12; O -0.07 2.65 1.22; N 0.92 5.32 1.10; O -0.44 5.56 1.59; N 7.75 2.91 0.39; O 7.80 1.85 1.29; N 11.25 4.04 1.42; O 11.26 3.83 2.58; N 4.73 3.69 -0.13; O 4.13 2.97 0.96"}}, {"copies": 12, "per_nm²": 7.8, "mean_of_all_copies_eV": {"rev-vdW-DF2": -2.34, "r²SCAN+rVV10": -2.32, "optB88-vdW": -2.36, "RPBE": -1.54}, "in_rev-vdW-DF2": {"copies_by_their_bonds": {"N to 1 Nb and 2 Si; O to 1 Si": 4, "N to 1 Nb": 2, "N to 2 Nb and 1 Si; O to 1 Nb and 1 Si": 1, "N to 2 Nb and 1 Si; O to 1 Si": 1, "N to 1 Nb and 1 Si; O to 1 Si": 1, "N to 1 Nb and 1 Si": 1, "N to 1 Nb and 3 Si; O to 1 Si": 1, "N to 2 Si; O to 1 Si": 1}, "bonds_to_the_slab_Å": {"N–Nb": "1.95 to 2.37", "N–Si": "1.72 to 2.35", "O–Nb": "2.33", "O–Si": "1.68 to 1.79"}, "to_the_nearest_other_copy_Å": "2.60 to 2.97", "mean_bader_charge_e": -1.66, "work_function_eV": 5.93, "largest_move_of_a_slab_atom_Å": 1.13, "the_last_copy_is_bonded": "N to 2 Si; O to 1 Si", "the_last_copy's_wavenumbers_cm-1": "210 313 405 537 674 792", "structure_Å": "N 5.43 8.29 0.28; O 5.89 7.34 1.29; N 8.04 7.39 -0.19; O 8.97 8.09 0.77; N 1.46 0.00 -0.26; O 0.98 -0.42 1.12; N 7.94 1.12 1.31; O 7.87 1.26 2.47; N 0.42 2.72 0.03; O -0.39 2.73 1.21; N 3.46 6.21 0.14; O 2.72 6.21 1.41; N 0.76 8.63 1.20; O 1.17 8.84 2.29; N 7.50 3.97 0.84; O 7.60 5.21 1.61; N 11.19 4.79 1.21; O 11.18 5.02 2.36; N 3.90 1.35 0.62; O 5.08 0.88 1.34; N -0.94 6.44 0.12; O -0.24 5.98 1.35; N 11.47 0.17 0.88; O 11.46 1.47 1.56"}}, {"copies": 14, "per_nm²": 9.1, "mean_of_all_copies_eV": {"rev-vdW-DF2": -2.18, "r²SCAN+rVV10": -2.17, "optB88-vdW": -2.21, "RPBE": -1.37}, "in_rev-vdW-DF2": {"copies_by_their_bonds": {"N to 1 Nb and 2 Si; O to 1 Si": 5, "N to 1 Nb and 1 Si; O to 1 Si": 2, "N to 1 Nb": 2, "N to 2 Si": 1, "N to 2 Nb and 1 Si; O to 1 Nb": 1, "N to 2 Nb and 1 Si; O to 1 Si": 1, "N to 2 Nb and 3 Si; O to 1 Si": 1, "N to 1 Nb and 1 Si": 1}, "bonds_to_the_slab_Å": {"N–Nb": "1.94 to 2.50", "N–Si": "1.72 to 2.37", "O–Nb": "2.03", "O–Si": "1.66 to 1.77"}, "to_the_nearest_other_copy_Å": "2.62 to 3.03", "mean_bader_charge_e": -1.63, "work_function_eV": 5.94, "largest_move_of_a_slab_atom_Å": 1.24, "the_last_copy_is_bonded": "N to 1 Nb and 2 Si; O to 1 Si", "the_last_copy's_wavenumbers_cm-1": "271 333 430 571 626 739", "structure_Å": "N 0.16 2.56 0.16; O -0.69 2.72 1.27; N -2.83 9.08 1.10; O -2.70 9.46 2.26; N 3.45 1.06 0.65; O 4.75 0.75 1.28; N 7.01 9.94 0.03; O 6.67 9.82 1.50; N 7.93 7.20 -0.15; O 8.91 7.84 0.67; N 4.77 3.70 -0.08; O 4.33 3.71 1.35; N 0.41 8.44 1.20; O 0.57 8.61 2.36; N -1.23 6.09 0.14; O -0.46 5.74 1.34; N 5.26 8.00 0.18; O 5.65 7.04 1.20; N 10.59 4.87 1.28; O 10.36 4.97 2.44; N 7.39 0.92 1.37; O 7.12 1.14 2.48; N 3.19 6.11 0.12; O 2.55 6.11 1.43; N 7.50 3.87 0.96; O 7.35 5.11 1.78; N 9.70 2.05 0.21; O 10.65 1.95 1.34"}}, {"copies": 15, "per_nm²": 9.8, "mean_of_all_copies_eV": {"rev-vdW-DF2": -2.15, "r²SCAN+rVV10": -2.16, "optB88-vdW": -2.19, "RPBE": -1.31}, "in_rev-vdW-DF2": {"copies_by_their_bonds": {"N to 1 Nb and 2 Si; O to 1 Si": 7, "N to 1 Nb": 3, "N to 2 Nb and 1 Si; O to 1 Si": 2, "N to 1 Nb and 3 Si; O to 1 Si": 1, "N to 2 Nb and 1 Si; O to 1 Nb": 1, "N to 3 Si; O to 1 Si": 1}, "bonds_to_the_slab_Å": {"N–Nb": "1.94 to 2.31", "N–Si": "1.71 to 2.34", "O–Nb": "2.02", "O–Si": "1.67 to 1.73"}, "to_the_nearest_other_copy_Å": "2.50 to 3.02", "mean_bader_charge_e": -1.74, "work_function_eV": 6.21, "largest_move_of_a_slab_atom_Å": 1.34, "the_last_copy_is_bonded": "N to 3 Si; O to 1 Si", "the_last_copy's_wavenumbers_cm-1": "205 362 460 585 696 846", "structure_Å": "N -0.70 6.24 -0.07; O 0.10 5.69 1.06; N 8.02 6.97 -0.20; O 9.00 7.40 0.73; N 0.07 2.88 0.16; O -0.28 2.83 1.68; N 7.98 1.06 1.32; O 7.88 1.22 2.47; N 1.21 8.57 1.11; O 1.90 8.81 2.05; N 5.45 8.20 0.23; O 5.81 7.18 1.23; N 4.68 3.73 -0.09; O 4.35 3.82 1.39; N 7.67 9.55 0.26; O 6.91 9.81 1.47; N -3.22 11.04 -0.19; O -3.68 10.53 1.13; N 3.48 6.31 0.08; O 2.85 6.17 1.42; N 3.74 1.07 0.79; O 5.07 0.92 1.36; N -1.69 8.58 0.72; O -2.13 7.59 1.89; N 7.46 3.84 0.87; O 7.38 5.03 1.72; N 10.97 4.88 1.32; O 10.80 5.00 2.49; N 11.20 1.09 -0.04; O 11.65 1.79 1.15"}}, {"copies": 16, "per_nm²": 10.4, "mean_of_all_copies_eV": {"rev-vdW-DF2": -1.99, "r²SCAN+rVV10": -1.97, "optB88-vdW": -2.02, "RPBE": -1.21}, "in_rev-vdW-DF2": {"copies_by_their_bonds": {"N to 1 Nb and 2 Si; O to 1 Si": 5, "N to 1 Si": 3, "N to 1 Nb": 2, "N to 1 Nb and 1 Si; O to 1 Si": 2, "N to 2 Nb and 1 Si; O to 1 Nb": 1, "N to 2 Nb and 3 Si; O to 1 Si": 1, "N to 1 Nb and 1 Si": 1, "N to 2 Nb and 1 Si; O to 1 Si": 1}, "bonds_to_the_slab_Å": {"N–Nb": "1.95 to 2.45", "N–Si": "1.72 to 2.38", "O–Nb": "2.02", "O–Si": "1.66 to 1.77"}, "to_the_nearest_other_copy_Å": "2.48 to 2.98", "mean_bader_charge_e": -1.45, "work_function_eV": 5.94, "moment_of_the_cell_μB": 0.25, "largest_move_of_a_slab_atom_Å": 1.22, "the_last_copy_is_bonded": "N to 1 Si", "the_last_copy's_wavenumbers_cm-1": "40 89 137 212 362 1595", "structure_Å": "N 0.76 -0.35 1.23; O 1.25 0.39 2.02; N 0.52 8.44 1.25; O 0.77 8.60 2.40; N 7.93 7.19 -0.15; O 8.91 7.81 0.68; N 3.46 1.08 0.62; O 4.71 0.74 1.32; N -1.17 6.07 0.07; O -0.41 5.70 1.28; N 10.62 4.80 1.29; O 10.39 4.86 2.45; N 7.05 9.93 0.01; O 6.86 9.77 1.49; N 0.21 2.54 0.18; O -0.71 2.73 1.26; N 7.52 3.84 0.96; O 7.38 5.09 1.77; N 5.30 8.02 0.18; O 5.66 7.01 1.19; N 7.35 0.96 1.36; O 7.11 1.16 2.49; N 3.21 6.13 0.12; O 2.58 6.09 1.44; N 3.89 9.48 2.03; O 3.84 9.91 3.13; N 9.70 2.02 0.19; O 10.65 1.90 1.32; N 4.78 3.70 -0.09; O 4.34 3.72 1.34; N -2.39 7.45 2.19; O -2.94 8.22 2.90"}}], "denser_layers": "With 20 copies DFT's relaxations left no such layer: a copy rose out of contact with the slab (2 starts); two copies came within bonding distance (1 start). So the last row is where the search ended, and a real layer may saturate before or after it.", "unevenness": "In rev-vdW-DF2 these counts lie above patches of a thinner and a denser layer: 14 (0.34 eV a cell). Either the copies gather into islands, or the denser layer rebuilds the face, or the cell or the search missed a lower arrangement.", "lower_structures": ["In rev-vdW-DF2, with 1 in the cell, a start in which a copy broke up ended 3.19 eV a cell lower, so that layer is at best metastable.", "In rev-vdW-DF2, with 4 in the cell, a start in which a copy broke up ended 4.86 eV a cell lower, so that layer is at best metastable.", "In rev-vdW-DF2, with 11 in the cell, a start in which a copy broke up ended 3.04 eV a cell lower, so that layer is at best metastable.", "In rev-vdW-DF2, with 12 in the cell, a start in which a copy broke up ended 2.66 eV a cell lower, so that layer is at best metastable.", "In rev-vdW-DF2, with 14 in the cell, a start in which a copy broke up ended 5.75 eV a cell lower, so that layer is at best metastable.", "In rev-vdW-DF2, with 15 in the cell, a start in which a copy broke up ended 5.29 eV a cell lower, so that layer is at best metastable.", "In rev-vdW-DF2, with 16 in the cell, a start in which a copy broke up ended 18.14 eV a cell lower, so that layer is at best metastable."], "doubts": ["Some of these results are doubtful; see the notes after them."], "notes_on_the_results": {"doubts": ["With 1, 4, 6, 8, 11, 12, 14, 15, 16 in the cell, atoms of the slab move by up to 1.5 Å, which the listed structures don't show. So those energies include a lifting of atoms or a rebuilding of the face, which wasn't searched for itself. They can lie several eV a cell above the lowest, so no further copy's energy is listed between such a row and the next."]}, "run_times": ["a search for a fragment's layers with the learned potential PET-MAD (135 atoms): 7,626 s on 16 vCPUs (AMD EPYC).", "anneals by molecular dynamics, and relaxations with a learned potential, and not DFT, 10 runs (89 to 127 atoms): 111 to 151 s each on one shared H100.", "relaxations with a learned potential, and not DFT, 10 runs (89 to 127 atoms): 1 to 5 s each on one shared H100.", "rev-vdW-DF2 relaxation of a slab in our DFT code, 47 runs (87 to 127 atoms): 33 to 817 s each on 16 vCPUs (AMD EPYC, Intel Xeon).", "rev-vdW-DF2 single point on a slab in our DFT code, with a search for lower electronic states, 11 runs (87 to 119 atoms): 16 to 858 s each on 16 vCPUs (AMD EPYC).", "r²SCAN+rVV10 single point on a slab in our DFT code, with a search for lower electronic states, 9 runs (87 to 117 atoms): 89 to 262 s each on 16 vCPUs (AMD EPYC).", "optB88-vdW single point on a slab in our DFT code, with a search for lower electronic states, 9 runs (87 to 117 atoms): 48 to 105 s each on 16 vCPUs (AMD EPYC, Intel Xeon).", "RPBE single point on a slab in our DFT code, with a search for lower electronic states, 9 runs (87 to 117 atoms): 24 to 75 s each on 16 vCPUs (AMD EPYC).", "rev-vdW-DF2 force constants of an adsorbate by finite differences in our DFT code, 9 runs (89 to 119 atoms): 231 to 397 s each on 16 vCPUs (AMD EPYC, Intel Xeon).", "r²SCAN+rVV10 single point on a slab in our DFT code, with a search for lower electronic states (119 atoms): 500 s on 32 vCPUs (AMD EPYC).", "optB88-vdW single point on a slab in our DFT code, with a search for lower electronic states (119 atoms): 290 s on 32 vCPUs (AMD EPYC).", "RPBE single point on a slab in our DFT code, with a search for lower electronic states (119 atoms): 348 s on 32 vCPUs (AMD EPYC)."]}